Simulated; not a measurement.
{"material": "amorphous ZrO₂", "defect": "interstitial O", "method": "These results are calculated by density functional theory, in the hybrid HSE06 unless a key names another functional. The film is modelled by 6 periodic cells, with no surface, which were chosen from 12 for a low energy and a wide gap. First the learned potential PET-MAD-S 1.6 quenched them from the melt at about 70 K/ps, with springs to keep hot anions from pairing. r²SCAN then aged each by keeping whichever of over 100 local disturbances lowered it, and r²SCAN+rVV10 relaxed it to zero stress. Plain r²SCAN then relaxed its atoms once more. Each site is a random hollow of a cell. The film only relaxes about the defect, and isn't melted or annealed with it. The search can move the defect by a bond or more, and to another place at each charge. Our plane-wave PAW DFT code relaxed each charge at fixed volume and spin, first in r²SCAN (500 eV) from distorted starts and from the neighbouring charges' structures, and then in HSE06 (450 eV) from the best of those, at Γ. Spin–orbit coupling and zero-point motion are left out. Charged cells have Kumagai and Oba's correction, and vertical levels that of Gake et al., both in our own code, with the film's dielectric constants from perturbation theory in r²SCAN, at Γ in one to three of its cells.", "known_error": "In our tests, mostly on vacancies, H and main-group guests in oxides and nitrides, a site's thermodynamic level in HSE06 moved by 0.05 eV in VASP at the same structures (root mean square), by 0.2 in a cell four times as large, and by 0.2 with 60% more starts, which moved a mean of six sites by 0.1. Most hardly moved, and a few by 1 eV or more. Those starts moved HSE06's vertical levels by 0.4 eV, and formation energies in both HSE06 and r²SCAN by 0.2, apart from two sites in Si₃N₄. Where we compared them, HSE06's gaps of such cells lay from about 1.5 eV under measured ones (SiO₂ and AlN) to about 1 over (Nb₂O₅), so whether a level near an edge is in a real film's gap isn't settled.", "check_against_measurements": "In HSE06, eleven vertical levels in amorphous oxides were 0.9 eV from measured absorption, photoemission and detrapping energies (root mean square), which misses our bar of 0.6, though an absorption also has the attraction that these leave out. The error in a change was 1.2 eV, against 2.1 for predicting none. HSE06's thermodynamic levels in two silicate glasses failed against redox potentials in melts: under 80% of pairs were in order, and changes were worse than predicting none. A melt compensates each charge and these cells don't, and the errors follow the defect's charge, by about 1 eV for each unit.", "definitions": "A level is the Fermi level at which two relaxed charges are equal in energy, whatever barrier lies between them. A vertical level keeps the atoms of its first charge, and has no attraction between electron and hole. Each method's edges are its own highest filled and lowest empty levels of the same cell with nothing added. They can be tail states, and they and the film's own traps can lie on the miscoordinated atoms that a fast quench leaves. U is the level at which a charge gains an electron less that at which it loses one. It is given only at sites where every carrier is on or beside the defect, so its mean needn't be the difference of the mean levels. A carrier counts as spread if under about half of it lies in a sphere of 15 atoms' volume. So small a cell can't hold a shallow, hydrogen-like state. A state with no unpaired electron is spin-restricted. Each method has its own state of each charge, which is the lowest that it found, except that one with a spread carrier has to be 0.7 eV lower to count, and one with a carrier trapped elsewhere 0.5 eV. Charges that weren't tried can be lower, as the film itself can trap further carriers. A bond is any contact within 0.45 Å of the covalent radii's sum that no third atom bridges at over 80°. Formation energies have the Fermi level at the method's own valence edge, and exchange atoms with O₂ molecules. They leave out what the glass itself gained, where undoing the defect shows a gain. An atom's spin or share is that in its Voronoi cell.", "charges_tried": ["+1", "0", "−1", "−2"], "site": "2 of 6", "place_angstrom": [4.0, 8.79, 7.08], "the_host_cells_atoms_by_number_of_bonds_in_r2scan": {"O": {"2": 3, "3": 43, "4": 26}, "Zr": {"5": 1, "6": 15, "7": 16, "8": 4}}, "structure_before_relaxing_made_from_the_r2scan_host": {"lattice_angstrom": [[10.861, 0.151, -0.11], [0.15, 10.76, 0.045], [-0.113, 0.045, 11.464]], "positions_angstrom": {"O1": [0.73, 4.31, 7.29], "O2": [6.19, 6.11, 2.67], "O3": [8.78, 1.59, 7.95], "O4": [4.35, 8.71, 2.46], "O5": [4.2, 3.57, 3.59], "O6": [9.13, 3.8, 9.23], "O7": [7.6, 9.47, 9.8], "O8": [1.07, 7.69, 3.89], "O9": [5.86, 8.81, 6.15], "O10": [7.68, 1.45, 10.52], "O11": [7.83, 4.8, 4.19], "O12": [6.76, 4.52, 10.33], "O13": [4.13, 9.44, 11.27], "O14": [4.54, 1.29, 11.32], "O15": [1.92, 7.58, 10.97], "O16": [0.41, 2.26, 9.18], "O17": [2.06, 2.89, 0.31], "O18": [6.11, 3.83, 1.19], "O19": [1.89, 5.22, 5.14], "O20": [6.24, 3.5, 5.52], "O21": [0.19, 0.56, 0.43], "O22": [4.6, 7.07, 7.99], "O23": [7.41, 7.14, 4.8], "O24": [0.77, 10.2, 3.79], "O25": [3.66, 10.44, 4.67], "O26": [0.07, 10.2, 6.84], "O27": [3.08, 10.4, 7.68], "O28": [3.69, 4.33, 6.91], "O29": [3.76, 1.9, 5.94], "O30": [10.2, -0.07, 9.42], "O31": [2.92, 2.02, 8.66], "O32": [1.68, 2.32, 4.25], "O33": [6.6, 6.89, 9.81], "O34": [0.8, 1.76, 6.66], "O35": [5.22, 6.02, 5.3], "O36": [10.17, 5.62, 4.28], "O37": [10.24, 1.79, 2.98], "O38": [8.07, 9.63, 7.39], "O39": [2.84, 6.3, 2.16], "O40": [9.06, 10.29, 1.9], "O41": [8.75, 6.04, 10.92], "O42": [6.71, 9.46, 3.83], "O43": [2.85, 5.44, 9.22], "O44": [2.15, 10.86, 10.16], "O45": [7.63, 2.49, 3.04], "O46": [9.8, 7.99, 6.16], "O47": [0.65, 5.04, 10.47], "O48": [8.58, 4.92, 1.79], "O49": [0.96, 8.74, 9.03], "O50": [7.55, 6.92, 7.42], "O51": [1.6, 6.89, 7.17], "O52": [6.26, 4.65, 7.89], "O53": [5.37, 1.07, 2.92], "O54": [9.03, 4.99, 6.86], "O55": [10.57, 6.73, 1.85], "O56": [10.1, 6.87, 8.51], "O57": [10.09, 3.06, 0.39], "O58": [6.09, 0.96, 6.67], "O59": [9.24, 8.35, 3.64], "O60": [0.41, 4.04, 2.4], "O61": [6.71, 10.44, 1.16], "O62": [7.72, 7.58, 1.28], "O63": [10.16, 8.82, 0.2], "O64": [8.83, 10.87, 4.72], "O65": [4.8, 6.33, 11.43], "O66": [9.67, 2.81, 5.3], "O67": [4.3, 3.73, 10.22], "O68": [3.55, 7.81, 4.91], "O69": [1.77, 8.99, 1.58], "O70": [2.76, 0.76, 2.15], "O71": [5.67, 1.89, 8.96], "O72": [5.43, 10.08, 8.53], "Zr73": [6.92, 5.76, 0.53], "Zr74": [5.48, 7.71, 4.08], "Zr75": [2.1, 3.29, 6.04], "Zr76": [3.45, 6.35, 6.39], "Zr77": [9.7, 1.86, 10.3], "Zr78": [2.2, 3.52, 9.95], "Zr79": [5.98, 2.73, 10.94], "Zr80": [10.01, 8.99, 7.95], "Zr81": [4.66, 10.47, 6.44], "Zr82": [8.51, 6.56, 3.11], "Zr83": [-0.11, 6.03, 6.3], "Zr84": [7.44, 0.43, 2.96], "Zr85": [0.94, 1.93, 1.68], "Zr86": [8.24, 5.58, 8.99], "Zr87": [4.92, 5.52, 9.45], "Zr88": [8.14, 9.26, 0.3], "Zr89": [8.09, 9.03, 5.37], "Zr90": [9.41, 3.56, 3.41], "Zr91": [4.7, 10.61, 1.38], "Zr92": [6.38, 8.25, 8.31], "Zr93": [7.22, 0.53, 8.55], "Zr94": [1.25, 6.65, 9.27], "Zr95": [5.25, 2.88, 7.09], "Zr96": [7.05, 5.39, 6.02], "Zr97": [2.51, 9.1, 3.61], "Zr98": [10.63, 8.91, 2.32], "Zr99": [10.33, 5.08, 0.46], "Zr100": [10.6, 0.93, 4.9], "Zr101": [3.9, 0.38, 9.58], "Zr102": [9.94, 3.18, 7.4], "Zr103": [0.9, 9.53, 11.03], "Zr104": [3.56, 7.54, 0.77], "Zr105": [1.12, 0.43, 8.23], "Zr106": [6.09, 3.96, 3.24], "Zr107": [1.28, 5.77, 3.23], "Zr108": [3.61, 1.68, 3.81], "O109": [4.0, 8.79, 7.08]}}, "gap_in_hse06_ev": 5.35, "gap_in_r2scan_ev": 4.2, "levels": [{"charges": "+1/0", "above_valence_edge_in_hse06_ev": 1.41, "below_conduction_edge_in_hse06_ev": 3.94, "above_valence_edge_in_r2scan_ev": 0.52}, {"charges": "0/−1", "above_valence_edge_in_hse06_ev": 2.77, "below_conduction_edge_in_hse06_ev": 2.57, "above_valence_edge_in_r2scan_ev": 1.68}, {"charges": "−1/−2", "above_valence_edge_in_hse06_ev": 1.42, "below_conduction_edge_in_hse06_ev": 3.93, "above_valence_edge_in_r2scan_ev": 0.68}, {"charges": "0/−2", "above_valence_edge_in_hse06_ev": 2.1, "below_conduction_edge_in_hse06_ev": 3.25, "above_valence_edge_in_r2scan_ev": 1.18}], "vertical_levels": [{"from_charge": "+1", "to_charge": "0", "above_valence_edge_in_hse06_ev": 3.28, "below_conduction_edge_in_hse06_ev": 2.07}, {"from_charge": "0", "to_charge": "+1", "above_valence_edge_in_hse06_ev": -0.1, "below_conduction_edge_in_hse06_ev": 5.45, "notes_on_hse06": ["Here it lies within the valence band."]}, {"from_charge": "−1", "to_charge": "−2", "above_valence_edge_in_hse06_ev": 3.66, "below_conduction_edge_in_hse06_ev": 1.69}, {"from_charge": "−2", "to_charge": "−1", "above_valence_edge_in_hse06_ev": 0.17, "below_conduction_edge_in_hse06_ev": 5.18}], "u_by_charge_in_hse06_ev": {"0": 1.37, "−1": -1.35}, "states_in_hse06": [{"charge": "+1", "unpaired_electrons": 1, "carriers": "on or beside the defect", "lowest_of_the_charges_tried_at_fermi_levels": "below 1.41 eV", "formation_energy_in_hse06_ev": -0.81, "formation_energy_in_r2scan_ev": -0.11, "correction_included_in_hse06_ev": 0.16, "bonds_of_the_added_O": "Zr at 2.09, Zr at 2.10, Zr at 2.13 Å", "O_atoms_that_moved_over_1.2_angstrom_and_may_have_moved_the_defect": 2, "new_bonds_between_anions": ["O39–O68 at 1.31 Å"], "atoms_with_most_spin": [{"atom": "O68", "spin": 0.57, "from_the_added_atom_angstrom": 3.0, "bonds": "O at 1.31, Zr at 2.23 Å"}, {"atom": "O39", "spin": 0.4, "from_the_added_atom_angstrom": 3.8, "bonds": "O at 1.31, Zr at 2.22, Zr at 2.31 Å"}], "unpaired_electrons_tried_in_either_method": [1, 3], "starts": {"HSE06": 1, "r²SCAN": 31}, "largest_force_ev_per_angstrom": 0.015, "relaxed_positions_of_atoms_that_moved_over_0.15_angstrom": {"O5": [4.35, 3.54, 3.53], "O8": [1.21, 7.64, 3.71], "O19": [1.85, 5.28, 5.28], "O32": [1.82, 2.59, 4.28], "O39": [2.57, 6.06, 1.73], "O68": [3.28, 5.79, 2.8], "Zr104": [3.68, 7.75, 0.6], "Zr107": [1.12, 5.68, 3.37], "O109": [3.55, 7.87, 4.9]}}, {"charge": "0", "unpaired_electrons": 0, "carriers": "on or beside the defect", "lowest_of_the_charges_tried_at_fermi_levels": "above 1.41 eV and below 2.10 eV", "formation_energy_in_hse06_ev": 0.6, "formation_energy_in_r2scan_ev": 0.41, "bonds_of_the_added_O": "Zr at 2.08, Zr at 2.10, Zr at 2.11 Å", "O_atoms_that_moved_over_1.2_angstrom_and_may_have_moved_the_defect": 2, "new_bonds_between_anions": ["O39–O68 at 1.46 Å"], "unpaired_electrons_tried_in_either_method": [0, 2], "starts": {"HSE06": 3, "r²SCAN": 29}, "largest_force_ev_per_angstrom": 0.009, "relaxed_positions_of_atoms_that_moved_over_0.15_angstrom": {"O39": [2.47, 5.75, 1.51], "O68": [3.18, 6.41, 2.59], "O109": [3.56, 7.84, 4.94]}}, {"charge": "−1", "unpaired_electrons": 1, "carriers": "on or beside the defect", "formation_energy_in_hse06_ev": 3.37, "formation_energy_in_r2scan_ev": 2.08, "correction_included_in_hse06_ev": -0.01, "bonds_of_the_added_O": "Zr at 2.08, Zr at 2.09, Zr at 2.15 Å", "O_atoms_that_moved_over_1.2_angstrom_and_may_have_moved_the_defect": 2, "atoms_with_most_spin": [{"atom": "O39", "spin": 0.59, "from_the_added_atom_angstrom": 4.6, "bonds": "Zr at 2.09, Zr at 2.10 Å"}, {"atom": "O68", "spin": 0.38, "from_the_added_atom_angstrom": 2.6, "bonds": "Zr at 2.12, Zr at 2.16, Zr at 2.54, Zr at 2.62 Å"}], "other_minima": [{"uncorrected_energy_over_this_in_hse06_ev": 0.12, "unpaired_electrons": 1}], "unpaired_electrons_tried_in_either_method": [1], "starts": {"HSE06": 2, "r²SCAN": 29}, "largest_force_ev_per_angstrom": 0.019, "relaxed_positions_of_atoms_that_moved_over_0.15_angstrom": {"O32": [1.78, 2.46, 4.18], "O39": [2.24, 5.79, 1.31], "O68": [3.26, 6.71, 2.89], "Zr104": [3.45, 7.46, 0.91], "O109": [3.6, 7.95, 5.11]}}, {"charge": "−2", "unpaired_electrons": 0, "lowest_of_the_charges_tried_at_fermi_levels": "above 2.10 eV", "formation_energy_in_hse06_ev": 4.79, "formation_energy_in_r2scan_ev": 2.76, "correction_included_in_hse06_ev": 0.07, "bonds_of_the_added_O": "Zr at 2.08, Zr at 2.10, Zr at 2.19, Zr at 2.86 Å", "O_atoms_that_moved_over_1.2_angstrom_and_may_have_moved_the_defect": 3, "other_minima": [{"uncorrected_energy_over_this_in_hse06_ev": 0.15, "unpaired_electrons": 0}], "unpaired_electrons_tried_in_either_method": [0], "starts": {"HSE06": 3, "r²SCAN": 15}, "largest_force_ev_per_angstrom": 0.017, "relaxed_positions_of_atoms_that_moved_over_0.15_angstrom": {"O13": [4.09, 9.6, 11.16], "O15": [1.98, 7.7, 10.88], "O32": [1.77, 2.45, 4.15], "O39": [1.82, 5.8, 1.21], "O47": [0.61, 5.03, 10.3], "O55": [10.43, 6.81, 1.99], "O68": [3.25, 6.76, 3.03], "Zr74": [5.39, 7.58, 4.01], "Zr97": [2.55, 8.96, 3.68], "Zr99": [10.59, 5.16, 0.53], "Zr104": [3.28, 7.22, 1.01], "O109": [3.62, 8.02, 5.22]}}]}